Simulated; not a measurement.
{"formula": "CaAlSiN3", "space_group": "Cc", "property": "the band gap in LAK, TASK, mTASK or HLE17, semilocal stand-ins for a hybrid", "method": {"name": "a meta-GGA made for gaps, starting from the crystal as relaxed in r²SCAN", "program": "VASP 6.6.1", "settings": {"functional": "mTASK"}, "run_in": "mTASK", "in_general": "Each meta-GGA is self-consistent on the ground state's structure and magnetic order, without spin–orbit coupling. Against measured gaps, our mean signed errors for s–p semiconductors and for insulators over 4.5 eV were: TASK +0.1 and −0.5 eV, mTASK +0.4 and +0.5, LAK −0.2 and −2.4, HLE17 −0.3 and −1.7, and r²SCAN −0.6 and −2.5. All were low for oxides with empty d shells, and TASK averaged −0.7 in oxides and fluorides. VASP gives the levels, and our own scripts find the band edges. Any check in GPAW calls Libxc through a wrapper of our own for LAK and HLE17, and makes some of its PAW files afresh.", "caveats": ["Al and Si are usually mixed on one site. Here they are ordered, in Cc."]}, "structure": {"cell": {"a": 9.85, "b": 5.648, "c": 5.041, "beta": 90.12}, "sites": [["Ca", "4a", 0, 0.1874, 0], ["Al", "4a", 0.1765, 0.3407, 0.4675], ["Si", "4a", 0.3278, 0.1569, 0.9725], ["N", "4a", -0.0051, 0.2535, 0.5072], ["N", "4a", 0.2164, 0.3604, 0.1046], ["N", "4a", 0.2921, 0.1157, 0.6307]], "relaxed_in": "r²SCAN", "starting_structure": "a guess, made by putting its elements into the structure of NaSi2N3 from the Materials Project"}, "values": {"band_gap_in_mTASK_in_eV": 5.17, "excess_of_the_least_direct_gap_over_the_band_gap_in_mTASK_in_eV": 0.02}, "notes_on_the_results": {"notes": ["Band gap in mTASK, by VASP, on the structure that r²SCAN gave: 5.17 eV, indirect, from a point near k = (0, 0, 0.17) to Γ. At their nearest, the two edges' k-points lie 0.21 Å⁻¹ apart. The least direct gap is 5.19 eV, at Γ. Here k is in the reciprocal axes of the conventional cell.", "Band gap in r²SCAN itself, by our DFT code in the ground state: 3.82 eV, indirect, from a point near k = (0, 0, 0.17) to Γ."]}, "run_times": {"this_calculation": ["VASP, mTASK ground state and band-edge search (12 atoms, 72 k-points): 3.6 min on 16 vCPUs (AMD EPYC)."]}}